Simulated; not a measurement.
{"formula": "RbCrSnS4", "space_group": "Pm", "property": "band gap", "method": {"name": "HSE06, without phonons or spin–orbit coupling, but for the values that name the coupling", "program": "dft", "known_error": "In our tests on 44 magnetic insulators of 3d metals, HSE06 missed the measured gap, mostly an edge of absorption, by 0.7 eV on average, and was usually too wide."}, "notes": ["Whether the gap is direct is judged in the zone of the magnetic cell, which is 4 times as large as the crystal's primitive cell and folds its bands.", "HSE06 can open a false gap in a magnetic chalcogenide, pnictide or intermetallic compound of V, Cr, Fe, Co or Ni that is really a metal, or make a real gap far too wide: in one of our tests three times the measured one.", "That is with the moments along c, and is only an estimate, since a magnet's band edges may be other states in the two methods.", "The remaining notes are on the crystal's structure and ground state.", "r²SCAN+rVV10 can choose the wrong magnetic order, or give one to a crystal that really has none."], "structure": {"cell": {"a": 6.194, "b": 3.654, "c": 8.118, "beta": 105.44}, "sites": [["Rb", "1a", 0, 0, 0], ["Cr", "1a", 0.1372, 0, 0.5061], ["Sn", "1b", 0.6375, 0.5, 0.5032], ["S", "1a", 0.521, 0, 0.6849], ["S", "1a", 0.754, 0, 0.3231], ["S", "1b", 0.0449, 0.5, 0.6749], ["S", "1b", 0.2303, 0.5, 0.3363]], "relaxed_in": "r²SCAN+rVV10", "starting_structure": "a calculated one, made by putting other elements into a structure from the Materials Project or the Crystallography Open Database and relaxing it with the learned potential PET-OMat"}, "values": {"band_gap_eV": 2.03, "gap_type": "indirect", "least_direct_gap_eV": 2.35, "band_gap_with_spin_orbit_eV": 2.03}, "ground_state": {"method": "r²SCAN+rVV10", "program": "dft", "energy_above_hull_meV_per_atom": 0, "band_gap_eV": 1.42, "band_gap_with_spin_orbit_eV": 1.42, "magnetic_order": "antiferromagnetic"}, "notes_on_the_results": {"notes": ["Spin–orbit coupling doesn't change the gap in r²SCAN+rVV10 on this structure, and so is taken not to change HSE06's."]}, "run_times": {"this_property": ["HSE06 single point with band energies (28 atoms, 18 k-points, bands at 7 k-points, spin-polarised): 57 s on 32 vCPUs (AMD EPYC)."]}}